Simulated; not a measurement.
{"formula": "TmNiO3", "space_group": "P2_1/c", "property": "electric field gradients and quadrupole couplings", "method": {"name": "r²SCAN+U (U = 2.4 eV on Ni)", "program": "our DFT code", "known_error": "In our tests on 74 crystals, none a known magnet or with a U, 83 quadrupole couplings lay typically 10% from the measured ones, but small ones can be far off, and in four salts with nearly degenerate d orbitals Fe's Mössbauer splittings were mostly 1.6 to 3 times too large."}, "notes": ["The gradients are for atoms at rest. Vzz is the tensor's principal value of largest size. A coupling is the size of eQVzz/h, for the isotope's tabulated quadrupole moment Q (Stone, IAEA, INDC(NDS)-0833, 2021). A site's number counts its element's sites in the structure's order.", "The gradients are those of the magnetic state, whose order, uneven filling of the orbitals or slight distortion can give a site a gradient or an asymmetry that the structure's symmetry forbids. Where it makes a site's atoms differ, the largest is given. An NQR line leaves out the hyperfine field of that order, which would split it.", "Any hyperfine field from the 4f moments of Tm is left out.", "The remaining notes are on the crystal's structure and ground state.", "Tm is calculated as trivalent, with its 4f electrons held in the core, so their moment and levels are left out. Its PAW file is pslibrary's, regenerated with an added f projector that was set by agreement with VASP.", "Tm's empty 4f level may really lie below the conduction band, and narrow the gap.", "In our tests on oxides of divalent Mn or Ni, the gap in r²SCAN with a U was mostly too narrow, by up to 1.8 eV.", "r²SCAN+U can choose the wrong magnetic order, or give one to a crystal that really has none."], "caution": "Some of these results are doubtful; see the notes after them.", "structure": {"cell": {"a": 5.103, "b": 5.487, "c": 8.922, "beta": 124.69}, "sites": [["Tm", "4e", 0.2271, 0.0784, 0.7494], ["Ni", "2a", 0, 0, 0], ["Ni", "2d", 0.5, 0, 0.5], ["O", "4e", 0.144, 0.1872, 0.4468], ["O", "4e", 0.2611, 0.7031, 0.4432], ["O", "4e", 0.3673, 0.0357, 0.2565]], "relaxed_in": "r²SCAN+U (U = 2.4 eV on Ni)", "starting_structure": "a measured one from the Crystallography Open Database"}, "values": {"sites": {"Tm": {"Vzz_1e21_V_per_m2": null}, "Ni1": {"Vzz_1e21_V_per_m2": -1.9, "asymmetry": 0.67, "isotope": "61Ni", "quadrupole_coupling_size_MHz": 7.43, "highest_NQR_line_MHz": 3.98}, "Ni2": {"Vzz_1e21_V_per_m2": 1.3, "asymmetry": 0.51, "isotope": "61Ni", "quadrupole_coupling_size_MHz": 5.1, "highest_NQR_line_MHz": 2.66}, "O1": {"Vzz_1e21_V_per_m2": 11.5, "asymmetry": 0.05, "Vzz_axis": "towards a neighbouring Ni", "isotope": "17O", "quadrupole_coupling_size_MHz": 7.1, "highest_NQR_line_MHz": 2.13}, "O2": {"Vzz_1e21_V_per_m2": 11.8, "asymmetry": 0.05, "Vzz_axis": "towards a neighbouring Ni", "isotope": "17O", "quadrupole_coupling_size_MHz": 7.3, "highest_NQR_line_MHz": 2.19}, "O3": {"Vzz_1e21_V_per_m2": 11.4, "asymmetry": 0.28, "Vzz_axis": "towards a neighbouring Ni", "isotope": "17O", "quadrupole_coupling_size_MHz": 7.06, "highest_NQR_line_MHz": 2.09}}}, "ground_state": {"method": "r²SCAN+U", "program": "our DFT code", "energy_above_hull_meV_per_atom": 0, "magnetic_order_without_4f_moments": "ferromagnetic"}, "notes_on_the_results": {"notes": ["In 10²¹ V/m², Vzz comes out as −16.1 (asymmetry 0.38) at Tm. That isn't given as a value, since the 4f electrons are frozen as a round shell, which leaves out their own gradient.", "By Löwdin's projections, O1's p orbital along the axis of Vzz holds 1.51 electrons, and the two across it 1.75 each on average; O2's p orbital along the axis of Vzz holds 1.51 electrons, and the two across it 1.76 each on average; O3's p orbital along the axis of Vzz holds 1.51 electrons, and the two across it 1.75 each on average. These counts move charge from anions to cations, so they compare only between sites with like neighbours, and to about 0.03 electron. In our tests such counts followed large changes of a gradient, but not always those of about 10%.", "The gradient at Ni1 and Ni2 is less sure than the known error says. In our repeats of gradients over 0.3 × 10²¹ V/m² that passed our other checks, our DFT code's and VASP's sizes differed by over a quarter at 17 of 48 sites of Ni and 12 of 44 of Ir, against 4% of all others.", "The remaining notes are on the crystal's structure and ground state.", "The electrons with a U may settle in several states, and this is the lowest that a search found in this cell."]}, "run_times": {"this_property": ["Our DFT code, r²SCAN+U single point with electric field gradients (20 atoms, 192 k-points, spin-polarised): 63 s on 16 vCPUs (AMD EPYC).", "Our DFT code, r²SCAN+U single point (20 atoms, 192 k-points, spin-polarised): 54 s on 16 vCPUs (AMD EPYC).", "Together these used 31 vCPU-minutes."]}}